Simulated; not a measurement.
{"material": "amorphous SiO₂/largely crystalline HfO₂ with an oxide layer of 75% Lu and 25% La", "family": "dipole layers between amorphous silica and largely crystalline hafnia", "design": {"dopant": "La", "codopant": "Lu", "share": 75}, "added_cations_1e14_per_cm2": {"La": 1.81, "Lu": 5.44}, "method": "Learned potentials made this structure. NEP89 quenched the two films, and PET-MAD relaxed them, and then, with every mass set to 25 u, melted the middle of the stack at 5000 K, held it at 3200 K for 4.5 ps, cooled it to 1400 K in 9 ps and then to 100 K, and relaxed it. r²SCAN at 500 eV (PAW, Γ point, dipole correction) then relaxed it for up to 12 steps, towards 0.12 eV/Å. Atoms tagged 0 stayed where the potentials put them, and those tagged 2 moved as one body. The undoped stacks' and crystalline oxides' values were calculated beforehand in the DFT code, with the same PAW files. A threshold shift is the vacuum step of a blank, which is the same stack with a layer of HfO₂, less this stack's.", "check_against_measurements": "This method missed its check: for six elements, differences between mean shifts were 0.32 V off, where 0.25 was allowed and predicting no change gives 0.44. That supports a large change's direction, and not its size. The other quantities are unchecked. No measured shift was compared for Lu.", "limits": "There is no silicon channel, gate metal or fixed charge, and the layer was put at the interface by hand. The potentials have no explicit long-range electrostatics. PET-MAD's energies favour large dipoles more than r²SCAN's do, so it probably exaggerates differences between layers. The slab's free faces can set its gap. The melt's height is fixed by an assumed volume for each oxide, which the added thickness mostly repeats.", "note": "This is one small glass. Its step scatters from glass to glass by 0.6 to 1.2 V, depending on the layer, so only the mean of many is a prediction. A state's shares are as the DFT code divides it among the atoms, and another division would give other shares.", "zero_of_the_shifts": "The blank only adds HfO₂ to HfO₂, which should shift nothing, yet its vacuum step lies 0.26 ± 0.05 V from that of the stack with no layer, for an unknown cause. So the zero of these shifts is unsure by about that much, and those from the blank were mostly more negative than the measured ones.", "threshold_shift_of_all_cells_V": {"mean": -0.294, "standard_error": 0.073, "cells": 128, "mean_from_the_stack_with_no_layer": -0.029}, "r2SCAN": {"vacuum_step_hafnia_less_silica_eV": -1.957, "slab_gap_eV": 3.45, "highest_filled_state_shares": {"O": 0.91, "Si": 0.03, "Hf": 0.0, "Lu": 0.06, "La": 0.0}, "lowest_empty_state_shares": {"O": 0.39, "Si": 0.0, "Hf": 0.61, "Lu": 0.0, "La": 0.0}, "threshold_shift_V": 0.33, "largest_force_left_eV_per_angstrom": 0.103, "dopants": {"La": {"effective_coordination_number": 5.33, "oxygen_bond_angstrom": 2.415, "share_of_its_oxygens_on_Si": 0.5, "share_of_its_oxygens_on_Hf": 0.58}, "Lu": {"effective_coordination_number": 5.05, "oxygen_bond_angstrom": 2.189, "share_of_its_oxygens_on_Si": 0.61, "share_of_its_oxygens_on_Hf": 0.39}}, "Si_O_Si_bridges": 40, "oxygens_on_one_Si": 16, "O_O_bonds": 0}, "structure_from_the_learned_potentials": {"cell_angstrom": [10.5, 10.5, 29.0], "elements": "O O O Si O Si Si Si O O O O O O Si O Si Si O O O O O O Si O Si O O Si Si Si O Si O O O Si Si O O O O O O O O Si O O O Si O Si O O O O O O Si O Si O Si O Si O Si O Si O O O O O O O Hf O O O O O O Hf Hf Hf O Hf O Hf O O Hf O O O O O O O O O O Hf O O Hf O O O O Hf O Hf Hf O O O O Hf O Hf O O Hf O O O Hf Hf O O Hf Hf Hf Hf O Hf Hf O O Hf O O O O Lu O O O O Lu La Lu Lu O La Lu O O O Lu", "tags": "10100011111111100111100011000101010111110011101110101110000000100111000011211211212212221111122212121121122211221111222221211221111121222221222111111111111111111111", "positions_angstrom": [[5.868, 7.218, 11.556], [4.009, 0.845, 5.762], [1.515, 8.075, 15.442], [4.506, 9.771, 5.876], [3.148, 3.468, 6.229], [2.521, 4.906, 6.825], [3.484, 4.975, 9.778], [9.503, 2.91, 9.232], [6.578, 8.487, 13.64], [1.374, 7.46, 12.349], [7.208, 2.283, 12.672], [10.263, 6.487, 14.312], [2.664, 5.994, 10.715], [3.479, 8.53, 11.059], [5.609, 2.024, 12.341], [4.399, 2.02, 8.122], [7.486, 9.611, 6.068], [4.593, 1.148, 9.543], [5.137, 0.552, 12.872], [3.01, 0.971, 9.975], [8.394, 7.077, 12.264], [7.993, 0.663, 5.927], [10.472, 0.589, 6.311], [8.596, 8.468, 5.654], [6.91, 7.112, 12.866], [7.603, 6.147, 9.965], [9.773, 7.464, 6.21], [3.448, 8.718, 5.165], [9.188, 4.302, 8.339], [0.943, 2.279, 13.272], [3.411, 1.947, 6.824], [8.916, 6.776, 10.727], [0.634, 7.739, 5.32], [1.997, 2.223, 10.322], [2.069, 1.305, 7.482], [1.698, 1.484, 14.479], [6.565, 5.876, 13.832], [10.472, 7.95, 14.988], [2.21, 7.579, 11.0], [8.933, 4.318, 13.097], [2.666, 6.396, 6.117], [0.243, 10.16, 8.707], [9.273, 8.265, 10.122], [2.934, 3.532, 10.198], [1.68, 1.969, 11.874], [9.349, 5.873, 6.137], [5.506, 10.223, 9.554], [3.109, 7.901, 15.127], [1.373, 8.01, 9.686], [8.902, 1.745, 8.205], [5.338, 2.033, 10.718], [9.834, 4.478, 6.85], [5.078, 5.175, 10.087], [8.696, 2.918, 12.338], [0.598, 2.55, 9.523], [1.863, 9.152, 7.006], [10.144, 7.732, 7.786], [6.03, 9.548, 5.295], [9.42, 3.087, 6.045], [0.948, 4.583, 6.999], [9.185, 1.55, 6.605], [3.348, 5.159, 8.183], [6.039, 6.463, 10.081], [7.209, 9.273, 7.631], [2.166, 7.961, 5.891], [9.859, 1.942, 12.991], [0.006, 8.579, 9.11], [8.798, 2.946, 10.69], [1.078, 0.036, 7.367], [4.611, 9.432, 7.474], [5.838, 8.989, 8.429], [5.655, 7.423, 8.817], [0.379, 0.768, 20.196], [6.176, 4.204, 16.051], [1.535, 4.258, 23.782], [5.82, 2.483, 18.084], [5.64, 7.714, 20.173], [3.974, 0.749, 23.832], [9.453, 0.718, 18.189], [8.436, 5.835, 18.027], [1.57, 2.512, 21.826], [8.396, 2.665, 18.138], [1.534, 0.758, 23.779], [6.787, 7.753, 23.783], [2.8, 8.0, 19.519], [5.412, 4.253, 22.309], [0.163, 4.255, 22.307], [8.08, 6.002, 23.407], [0.769, 4.211, 20.018], [7.073, 2.563, 19.774], [9.388, 7.668, 16.282], [1.725, 6.163, 19.702], [0.427, 6.103, 18.236], [3.977, 4.251, 23.833], [5.411, 0.751, 22.31], [9.224, 0.754, 23.835], [5.718, 0.783, 16.001], [1.572, 9.503, 21.825], [8.146, 9.424, 17.961], [9.227, 4.253, 23.832], [5.308, 9.511, 18.284], [0.34, 7.764, 20.175], [9.543, 2.506, 22.017], [3.13, 1.307, 16.705], [8.123, 7.729, 19.817], [8.078, 9.501, 23.408], [9.548, 9.506, 22.019], [4.295, 2.501, 22.019], [6.88, 9.517, 19.655], [2.855, 0.471, 19.388], [6.822, 6.004, 21.824], [9.546, 6.004, 22.013], [3.367, 5.672, 18.714], [4.653, 4.294, 17.836], [5.74, 4.248, 20.077], [9.764, 4.273, 18.413], [8.077, 2.503, 23.41], [4.296, 9.5, 22.017], [6.823, 9.498, 21.826], [6.786, 4.255, 23.78], [1.536, 7.752, 23.776], [4.44, 0.923, 18.126], [1.573, 6.0, 21.82], [9.514, 7.72, 18.342], [3.435, 2.927, 18.838], [4.297, 6.001, 22.016], [0.161, 0.757, 22.309], [5.654, 0.825, 20.141], [3.452, 4.154, 16.214], [8.34, 4.267, 20.035], [1.496, 9.533, 19.733], [1.779, 2.306, 19.695], [9.228, 7.752, 23.829], [8.151, 0.719, 19.753], [0.164, 7.752, 22.304], [5.415, 7.751, 22.31], [2.828, 6.0, 23.405], [2.826, 2.503, 23.408], [3.976, 7.75, 23.833], [7.089, 5.916, 19.687], [2.828, 9.5, 23.407], [6.82, 2.502, 21.827], [6.784, 0.752, 23.78], [4.447, 7.574, 18.416], [4.748, 2.999, 13.346], [9.751, 9.211, 14.344], [3.603, 9.294, 14.376], [3.824, 7.848, 16.585], [4.744, 4.836, 14.498], [3.624, 6.651, 14.243], [10.099, 4.069, 16.417], [0.224, 9.518, 18.176], [10.105, 5.744, 10.763], [3.873, 0.89, 14.743], [7.828, 9.549, 15.454], [0.538, 5.553, 12.617], [7.091, 2.308, 16.361], [1.206, 3.808, 13.792], [8.53, 5.353, 15.285], [1.578, 3.004, 16.074], [8.797, 0.94, 16.304], [5.789, 6.062, 18.076], [0.564, 2.306, 18.078], [4.714, 9.017, 12.568]]}, "structure_after_r2SCAN": {"cell_angstrom": [10.5, 10.5, 29.0], "elements": "O O O Si O Si Si Si O O O O O O Si O Si Si O O O O O O Si O Si O O Si Si Si O Si O O O Si Si O O O O O O O O Si O O O Si O Si O O O O O O Si O Si O Si O Si O Si O Si O O O O O O O Hf O O O O O O Hf Hf Hf O Hf O Hf O O Hf O O O O O O O O O O Hf O O Hf O O O O Hf O Hf Hf O O O O Hf O Hf O O Hf O O O Hf Hf O O Hf Hf Hf Hf O Hf Hf O O Hf O O O O Lu O O O O Lu La Lu Lu O La Lu O O O Lu", "tags": "10100011111111100111100011000101010111110011101110101110000000100111000011211211212212221111122212121121122211221111222221211221111121222221222111111111111111111111", "positions_angstrom": [[5.883, 7.201, 11.477], [4.009, 0.845, 5.762], [1.537, 8.052, 15.301], [4.506, 9.771, 5.876], [3.148, 3.468, 6.229], [2.521, 4.906, 6.825], [3.482, 4.948, 9.769], [9.507, 2.91, 9.211], [6.578, 8.347, 13.629], [1.39, 7.474, 12.296], [7.213, 2.321, 12.67], [10.327, 6.454, 14.175], [2.65, 5.967, 10.703], [3.514, 8.5, 10.964], [5.648, 1.977, 12.284], [4.399, 2.02, 8.122], [7.486, 9.611, 6.068], [4.61, 1.137, 9.522], [5.278, 0.475, 12.784], [3.031, 0.944, 9.945], [8.397, 7.026, 12.202], [7.993, 0.663, 5.927], [10.472, 0.589, 6.311], [8.596, 8.468, 5.654], [6.903, 7.022, 12.773], [7.612, 6.111, 9.903], [9.773, 7.464, 6.21], [3.448, 8.718, 5.165], [9.188, 4.302, 8.339], [0.93, 2.215, 13.19], [3.411, 1.947, 6.824], [8.922, 6.755, 10.661], [0.634, 7.739, 5.32], [2.001, 2.186, 10.275], [2.069, 1.305, 7.482], [1.665, 1.434, 14.407], [6.545, 5.718, 13.621], [10.516, 7.947, 14.771], [2.226, 7.578, 10.948], [8.997, 4.324, 13.003], [2.666, 6.396, 6.117], [0.243, 10.16, 8.707], [9.265, 8.265, 10.106], [2.929, 3.51, 10.203], [1.667, 1.871, 11.81], [9.349, 5.873, 6.137], [5.525, 10.22, 9.55], [3.123, 7.928, 14.955], [1.375, 7.994, 9.645], [8.902, 1.745, 8.205], [5.36, 2.045, 10.678], [9.834, 4.478, 6.85], [5.081, 5.141, 10.063], [8.708, 2.92, 12.29], [0.603, 2.551, 9.491], [1.863, 9.152, 7.006], [10.144, 7.732, 7.786], [6.03, 9.548, 5.295], [9.42, 3.087, 6.045], [0.948, 4.583, 6.999], [9.185, 1.55, 6.605], [3.348, 5.159, 8.183], [6.049, 6.422, 10.022], [7.209, 9.273, 7.631], [2.166, 7.961, 5.891], [9.84, 1.909, 12.936], [0.004, 8.581, 9.102], [8.782, 2.925, 10.654], [1.078, 0.036, 7.367], [4.611, 9.432, 7.474], [5.838, 8.989, 8.429], [5.655, 7.423, 8.817], [0.372, 0.827, 19.986], [6.129, 4.256, 15.893], [1.543, 4.32, 23.564], [5.829, 2.545, 17.889], [5.647, 7.765, 19.973], [3.982, 0.811, 23.614], [9.456, 0.785, 17.968], [8.444, 5.908, 17.822], [1.578, 2.574, 21.607], [8.4, 2.728, 17.94], [1.542, 0.82, 23.56], [6.795, 7.815, 23.565], [2.778, 8.062, 19.292], [5.42, 4.314, 22.091], [0.171, 4.317, 22.089], [8.088, 6.064, 23.189], [0.761, 4.272, 19.807], [7.077, 2.624, 19.56], [9.404, 7.739, 16.059], [1.717, 6.232, 19.48], [0.437, 6.169, 18.014], [3.985, 4.313, 23.615], [5.419, 0.813, 22.092], [9.232, 0.816, 23.616], [5.731, 0.808, 15.851], [1.58, 9.565, 21.606], [8.149, 9.49, 17.732], [9.235, 4.315, 23.614], [5.295, 9.557, 18.111], [0.323, 7.833, 19.955], [9.551, 2.568, 21.799], [3.173, 1.419, 16.532], [8.125, 7.802, 19.6], [8.086, 9.563, 23.19], [9.556, 9.568, 21.801], [4.303, 2.563, 21.801], [6.89, 9.572, 19.43], [2.842, 0.527, 19.164], [6.83, 6.066, 21.605], [9.554, 6.066, 21.795], [3.38, 5.73, 18.555], [4.654, 4.353, 17.663], [5.739, 4.314, 19.871], [9.763, 4.334, 18.219], [8.085, 2.565, 23.191], [4.304, 9.562, 21.798], [6.831, 9.56, 21.608], [6.794, 4.317, 23.561], [1.544, 7.814, 23.558], [4.464, 0.98, 17.941], [1.58, 6.062, 21.602], [9.518, 7.792, 18.123], [3.451, 2.987, 18.678], [4.305, 6.063, 21.798], [0.168, 0.819, 22.091], [5.652, 0.894, 19.935], [3.416, 4.252, 16.059], [8.339, 4.335, 19.833], [1.485, 9.598, 19.511], [1.785, 2.359, 19.485], [9.236, 7.813, 23.611], [8.144, 0.778, 19.532], [0.171, 7.814, 22.086], [5.423, 7.812, 22.091], [2.835, 6.062, 23.187], [2.834, 2.565, 23.19], [3.984, 7.812, 23.615], [7.094, 5.989, 19.476], [2.836, 9.562, 23.189], [6.828, 2.564, 21.608], [6.791, 0.814, 23.561], [4.445, 7.621, 18.233], [4.701, 2.873, 13.292], [9.825, 9.197, 14.076], [3.58, 9.339, 14.235], [3.842, 7.851, 16.404], [4.703, 4.813, 14.34], [3.701, 6.725, 14.034], [10.077, 4.119, 16.233], [0.229, 9.586, 17.952], [10.126, 5.741, 10.66], [3.891, 0.929, 14.584], [7.92, 9.628, 15.179], [0.606, 5.513, 12.481], [7.078, 2.362, 16.14], [1.252, 3.753, 13.67], [8.523, 5.43, 15.138], [1.584, 3.054, 15.906], [8.831, 1.032, 16.09], [5.795, 6.124, 17.879], [0.572, 2.365, 17.88], [4.75, 8.95, 12.489]]}, "run_times": ["melt and quench of 2 cells with the learned potential PET-MAD, 64 runs (164 atoms): 2,063 to 4,478 s each on 4 vCPUs (AMD EPYC, Intel Xeon).", "r²SCAN relaxation, 128 runs (164 atoms): 134 to 1,118 s each on 16 vCPUs (AMD EPYC, Intel Xeon).", "HSE06 single point, 4 runs (164 atoms): 460 to 933 s each on 16 vCPUs (AMD EPYC, Intel Xeon)."]}